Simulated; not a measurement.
{"formula": "Tl2ScInBr6", "space_group": "R-3", "property": "spin–orbit splittings at the band edges", "method": {"name": "r²SCAN with spin–orbit coupling", "program": "dft", "known_error": "In our tests on 11 semiconductors with no atom heavier than tellurium, r²SCAN's split-off energies were typically 5% under the measured ones (in Carrier and Wei, arXiv:cond-mat/0403409), while its gaps are usually too narrow, and its spin splittings have had only one test against measurement (Sakano et al., arXiv:1205.3005)."}, "notes": ["The bands, and so the gap, were made self-consistent with spin–orbit coupling, with no atom moved.", "The crystal has an inversion, which with time reversal keeps every level twofold, so no band's spins are split.", "Coordinates of k are in the reciprocal axes of the conventional cell.", "The remaining notes are on the crystal's structure and ground state.", "The gap of a halide in r²SCAN+rVV10 is typically 25 to 35% too narrow, by our tests.", "With spin–orbit coupling a gap in r²SCAN+rVV10 is usually too narrow, so it needn't be nearer the real one than the gap without."], "structure": {"cell": {"a": 8.266, "c": 17.075}, "sites": [["Tl", "6c", 0, 0, 0.2434], ["Sc", "3a", 0, 0, 0], ["In", "3b", 0, 0, 0.5], ["Br", "18f", 0.0393, 0.2791, 0.0889]], "relaxed_in": "r²SCAN+rVV10", "starting_structure": "a calculated one from the Alexandria database"}, "values": {"r²SCAN_gap_without_the_coupling_eV": 2.34, "r²SCAN_gap_with_the_coupling_eV": 2.24, "valence_top_at": "zone-boundary point k = (0.5, 0, 0.5)", "conduction_bottom_at": "zone-boundary point k = (0, 0, 1.5)", "valence_spin_splitting_meV": 0, "valence_spin_splitting_coefficient_α_eV_Å": 0, "conduction_spin_splitting_meV": 0, "conduction_spin_splitting_coefficient_α_eV_Å": 0}, "ground_state": {"method": "r²SCAN+rVV10", "program": "dft", "energy_above_hull_meV_per_atom": 41, "magnetic_order": "none"}, "notes_on_the_results": {"notes": ["Without the coupling, the conduction edge at the zone-boundary point k = (0, 0, 1.5) has three levels within 295 meV. With it, the second pair of levels there lies 343 meV higher than the first, and the third 399 meV higher. The closest fit to one threefold level has a split-off energy of 208 meV. That doesn't count as a value, since the fit misses one of the levels by 30 meV.", "Without the coupling, the valence edge isn't a threefold level that lies clear of the other bands, so it gets no split-off energy.", "The remaining notes are on the crystal's structure and ground state.", "The crystal's relaxation began in space group R3 with 10 atoms in the primitive cell, and ended within 0.03 Å of the higher symmetry of space group R-3."]}, "run_times": {"this_property": ["r²SCAN single point, 2 runs (10 atoms): 15 s (3×3×3 k-mesh) and 23 s (5×5×5 k-mesh) on 4 vCPUs (Intel Xeon).", "r²SCAN single point with band energies, 2 runs (10 atoms, 3×3×3 k-mesh): 31 s (bands at 28 k-points) and 39 s (bands at 47 k-points) on 4 vCPUs (Intel Xeon).", "r²SCAN+SOC single point with band energies (10 atoms, 3×3×3 k-mesh, with a search for the band edges over many further k-points): 9 s on 16 vCPUs (Intel Xeon).", "Together these used 9.6 vCPU-minutes."]}}